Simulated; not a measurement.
{"formula": "La3BiNTe", "space_group": "P2_1/m", "property": "optical response and colour of a metal", "method": {"name": "r²SCAN+rVV10", "program": "dft", "known_error": "In our tests on 21 metals, its reflectance near 633 nm missed the measured one by 4 percentage points in the median, but by 19 to 28 in copper, TiN and AuAl₂, and in an earlier test by 38 in VN."}, "notes": ["The spectrum is that of independent particles, without local fields or spin–orbit coupling. The free electrons' damping isn't calculated, but taken as 0.1 eV. The transitions between bands are smeared by 0.1 eV, and their lifetimes, which would smooth peaks and dips, are left out.", "A reflectance is a flat surface's at normal incidence, and the colour is that of its mirror reflection in daylight. They and ε are means over polarisations. The film is free-standing and has that mean ε, and the sunlight is AM1.5G. The sphere is far smaller than the wavelength, and a value for a range is a mean over photon energy.", "r²SCAN+rVV10 misplaces the f levels of La, so the transitions from or to them are unreliable.", "The lowest plasmon is taken as the first energy at which ε₁ rises through zero with an ε₂ under 2, or under 5 if that zero is sharp. The strongest peak of energy loss can lie far higher. Over 8 eV ε₁ often grazes zero, so the plasmon can be many eV wide, and another zero could have counted. Its energy hasn't been tested against measurement."], "structure": {"cell": {"a": 9.615, "b": 4.395, "c": 9.646, "beta": 99.22}, "sites": [["La", "2e", 0.0984, 0.25, 0.3342], ["La", "2e", 0.5994, 0.25, 0.3296], ["La", "2e", 0.8489, 0.25, 0.9892], ["Bi", "2e", 0.1673, 0.25, 0.7117], ["N", "2e", 0.0819, 0.25, 0.0997], ["Te", "2e", 0.6467, 0.25, 0.6644]], "relaxed_in": "r²SCAN+rVV10", "starting_structure": "a calculated one from the Alexandria database"}, "values": {"unscreened_plasma_energy_of_free_electrons_eV": 2.13, "least_unscreened_plasma_energy_over_polarisations_eV": 1.83, "polarisation_of_plasmon_and_onset": "in the direction in which the crystal conducts best", "lowest_plasmon_eV": 11.82, "interband_onset_eV": null, "reflectance_percent": {"450 nm": 31, "550 nm": 31, "633 nm": 30, "650 nm": 30}, "permittivity_at_633_nm": {"ε1": 8.8, "ε2": 5.8}, "interband_ε2": {"0.5 eV": 13, "0.75 eV": 7.4, "1 eV": 4.1, "1.25 eV": 3.5, "1.5 eV": 3.6, "2 eV": 6.1, "3 eV": 7.0, "5 eV": 8.5}, "colour_CIELAB": {"L*": 62, "a*": -1, "b*": 0, "C*": 1}, "sunlight_absorbed_by_an_opaque_piece_percent": 70, "daylight_through_a_10_nm_film_percent": 49, "width_of_hyperbolic_range_eV": 0.0, "absorption_of_a_small_sphere_in_water_um2_per_um3": {"400 to 700 nm": 11, "700 to 1350 nm": 6.2}, "mean_interband_ε2_from_800_to_2500_nm": 5.7}, "ground_state": {"method": "r²SCAN+rVV10", "program": "dft", "energy_above_hull_meV_per_atom": 111, "magnetic_order": "none"}, "notes_on_the_results": {"notes": ["The free electrons' plasma energy is 2.13 eV (2.4 along b, 2.1 at 21° from a and 1.8 at 30° from c). The plasmon is given for light polarised in the direction in which the crystal conducts best. That polarisation's ε₁ first rises through zero at 0.88 eV, but with an ε₂ of 7.6 that is too damped to count as a plasmon. The lowest zero that is sharp, or has little loss, is the plasmon at 11.82 eV.", "Up to 8 eV, the mean ε₂ of the transitions between bands has a local peak of 9.5 at 4.4 eV. For light polarised in the direction in which the crystal conducts best, the ε₂ of the transitions between bands is already over 1 at 0.3 eV, the lowest energy that is looked at, so no onset is given. A clear window, in which it stays under 1 just above the plasmon, is looked for only where the plasmon lies under 5 eV.", "Between 0.5 and 5 eV, a small sphere of it in water absorbs with its most prominent peak at 0.94 eV, where its cross-section for each volume is 12 μm² per μm³ and ε is −1.2 + 4.6i for the polarisation that absorbs most. By 5 eV that cross-section has risen further, to 49. The sphere's plasmon needs ε₁ near −3.5 and a small ε₂.", "From 5.00 eV to 6.04 eV, ε₁ is negative for one polarisation and positive for another, and that is the widest of several such stretches. But to count as hyperbolic it has to be larger in size than ε₂ in both, and no such range is 0.05 eV wide. Within that stretch it comes nearest at 5.42 eV, where ε is −0.55 + 7.5i at 33° from a and 0.58 + 8.0i at 43° from c."]}, "run_times": {"this_property": ["r²SCAN+rVV10 single point with independent-particle optics (12 atoms, 150 k-points, 75-point k-mesh for the optics, 250 bands, k·p interpolation between the k-points): 71 s on 16 vCPUs (AMD EPYC)."]}}